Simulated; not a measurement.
{"formula": "La8Bi3AsTe4", "space_group": "R-3m", "property": "Bader charges", "method": {"name": "r²SCAN+rVV10, with Bader's analysis of the density", "program": "our DFT code", "known_error": "In our tests on over 100 crystals, our DFT code's and VASP's mean charges of an element differed by 0.01 e in the median, and by about 0.3 e at most, in perchlorates, where our DFT code's match a calculation with all the electrons."}, "notes": ["A Bader charge is not an oxidation state: in a salt it's usually smaller, and in an alloy it also counts how the atoms share the space.", "Our own script averages the atoms' charges, and gives any maximum of the density on a bond between two like atoms of a non-metal or metalloid to those atoms.", "Electrons between the atoms, as in an electride, count as an atom's unless the density has a maximum there.", "The values leave out spin–orbit coupling."], "values": {"mean_charges_e": {"La": 1.54, "Bi": -1.62, "As": -1.84, "Te": -1.41}, "mean_basin_volumes_Å3": {"La": 24.8, "Bi": 45.3, "As": 38.0, "Te": 43.9}}, "structure": {"cell": {"a": 9.194, "c": 22.435}, "sites": [["La", "6c", 0, 0, 0.2496], ["La", "18h", 0.16, 0.84, 0.5797], ["Bi", "9d", 0.5, 0, 0.5], ["As", "3b", 0, 0, 0.5], ["Te", "3a", 0, 0, 0], ["Te", "9e", 0.5, 0, 0]], "relaxed_in": "r²SCAN+rVV10", "starting_structure": "a calculated one from the Alexandria database"}, "ground_state": {"method": "r²SCAN+rVV10", "program": "our DFT code", "energy_above_hull_meV_per_atom": 16, "magnetic_order": "none"}, "run_times": {"this_property": ["Our DFT code, r²SCAN+rVV10 single point with Bader charges (16 atoms, 432 k-points): 32 s on 16 vCPUs (AMD EPYC)."]}}